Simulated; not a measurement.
{"title": "A matched pair for the selective deposition of Mo: MoCl₅, with ethanedithiol as the inhibitor, on TiN(100) and on SiO₂", "precursor": "MoCl₅ [molybdenum pentachloride]", "inhibitor": "ethanedithiol [1,2-ethanedithiol]", "series": ["Selective deposition: MoCl₅ [molybdenum pentachloride], after each inhibitor, on two surfaces. The first is bare TiN(100), and the second is amorphous SiO₂ with 4.1 OH per nm²"], "method": "Plane-wave PAW DFT, on periodic slabs. Learned potentials quenched any glass and proposed the poses and paths, and r²SCAN+rVV10 refined the lowest, so it gives the structures, bond lengths and charges. The other functionals' energies are single points on those structures, with hybrids only where the slab has a gap. A lower pose or path may exist, and only a few sorts of first reaction were searched. On a layer those were up to three sorts at what is left of the surface, and one attack on the inhibitor.", "known_errors": "Such calculations failed our test of whether they predict a measured selectivity. A kinetic rule, which we fixed beforehand, turned their energies into a call of growth on one surface, on the other, or with no selectivity. It was right for 22 of 50 published cases (44%), where always saying “no selectivity” is right for 25. Of the 25 selective cases it got 6 and had 3 backwards, and it called 9 of the other 25 selective. Where all the functionals agreed it was right for 19 of 38. On 24 further cases it got 11, as does that same guess. This tests the slabs, the energies and that rule together, and says nothing of any one energy's accuracy. The simpler comparisons of rates that are given here weren't tested themselves, and neither they nor the methods' agreement should be read as a forecast of whether or where a film grows. Each surface is one small, ideal patch, which is taken to stay as it is. A rate is that of the most reactive site that was found, however scarce, so a face with few such sites can seem as reactive as one with many. Steps, grain boundaries, dirt, later reactions, the precursor's decomposition in the gas and the growth of nuclei are left out, so a ratio of first steps' rates isn't a film's selectivity. This method's transition states missed our check against measurements: r²SCAN+rVV10 put 18 of 19, mostly of small molecules on silicon and metals, lower against the gas than experiments do, and was off by 0.38 eV on average (76% of their mean size, or 3.7 decades in a rate at 250 °C), and rev-vdW-DF2 by 0.30 eV (59%). A second check judged r²SCAN+rVV10's mean errors by pass marks that we fixed beforehand. Its measurements are mostly of small molecules, and its desorptions mostly of weakly bound ones, near 200 K. The 55 free-energy barriers to desorption from metals were 22% off, mostly too high, which passes, but is no better than guessing one value for all (rev-vdW-DF2 was 30% off, mostly too low, and misses). Without Au and Ag r²SCAN+rVV10's error is 32%, which would miss. The 31 on bare oxides and graphite were 18% off, which passes (rev-vdW-DF2 was 29% off, and misses). The 20 prefactors of desorption were 1.5 decades off, mostly too high, which only just passes, but is no better than guessing one value for all. The 16 free-energy barriers to a first reaction on metals were 26% off, mostly too low, which misses (rev-vdW-DF2 was 26% off, mostly too low, and misses). The 14 free-energy barriers to a layer's decomposition on metals were 51% off, mostly too high, which misses, and is no better than guessing one value for all (rev-vdW-DF2 was 50% off, and misses). The worst was four times too high, in a perfect layer that left its fragments no free site, and 3 more layers gave no value. The 10 chances that a precursor reacts at a collision were 4.2 decades off, too high in 8, which misses, and is no better than guessing one value for all (rev-vdW-DF2 was 4.0 decades off, too high in 8, and misses). About half of those references are our estimates from the dose that saturates a face, whereas the calculation is for its best site. The 12 chances that H₂ or CH₄ reacts at a collision with a metal were 1.6 decades off, too high in 12, which passes (rev-vdW-DF2 was 1.0 decades off, too high in 10, and passes). The 43 full layers' densities were 27% off, which misses. On metals the outcome was right for 42 of 43 molecules that react on heating, and 18 of 27 that leave whole, which misses. Another 5 of its slowest cases hadn't ended. No rate was checked for a precursor of Mo, Ru or Hf, on a native oxide, or for any precursor on a layer. The SiO₂ slab isn't in its lowest form. The values here count from the slab as it was prepared, unless they say otherwise.", "definitions": "Energies are electronic ones, in eV, with no zero-point term. A binding energy, a top and a reaction energy count from the surface and the molecule apart, and are negative where they lie lower. A reaction's top is its highest saddle, or what stands in for one, and its products may lie higher still. Its barrier is that top above the whole molecule's bound state, as it's given. No barrier was searched between that state and the gas or a path's start, so the desorption barrier is taken as the binding's size. A reaction's values are those of the site where its path was followed, and its product may lie lower at another. A table of the fastest reaction's rates takes each method's own fastest at each temperature. But on a layer each reaction's way in from the gas was followed too, and gives the top where it's the harder step. A layer's loss counts from the intact layer, with any co-reactant apart. It's that of one of the better-held molecules, so a weaker one may go sooner, and the last ones later. A method that has no value for it is given r²SCAN+rVV10's in the fates. Those and the uptakes are a freshly dosed layer's, before any co-reactant. A star marks what is bound to the surface, and ·H a molecule or ligand that has taken up a hydrogen.", "rates": {"about": "Rates are by transition-state theory, from each named method's energies on r²SCAN+rVV10's structures, with a value for each temperature. The spread is the range of the methods' logarithms. rev-vdW-DF2 and optB88-vdW are close kin, so their agreement shows little. Gases are ideal, with their translation, rigid rotation, symmetry number and spin. Calculated vibrations are r²SCAN+rVV10's harmonic ones, of the whole molecule and of the surface's light atoms that it engages. A small imaginary one counts as real, and any under 50 cm⁻¹ is raised to that. Vibrations from the clean face are r²SCAN+rVV10's harmonic ones for the same sort of state without the inhibitor, so they leave out any entropy that crowding takes. Estimated vibrations come from a rule of ours, which turns a gas's rigid motions into soft vibrations and is fitted to calculated ones, so their prefactors are only typical ones. On 919 calculated states, most of them outside that fit, it misses the free energy's thermal part by 12% on average (about 13-fold in a rate at 280 °C), and by far more with bulky ligands, so it's shifted to match a like calculated state where there is one. Every site is taken to cover 0.2 nm², to match the calculated one, to ignore its neighbours and to trap each molecule that strikes it while it's empty. Desorption follows from that by detailed balance. “At once” marks a constant over kT/h, about 10¹³ s⁻¹, where this theory fails and no spread is given. A reaction's rate is how fast an unreacted site is converted for good, if that were its only reaction. A product can fall back until its by-product leaves, or until a further step uses it up, which is assumed to take a second. Only the time that a site spends unreacted is counted, unless a reaction's note says otherwise, so a rate can exceed that step's. A layer's group that leaves as a molecule counts as lost only once it's in the gas. An H atom that splits off an arriving molecule on a metal is assumed not to return. The rate includes the wait for a molecule, so it can't exceed the collisions, and methods that all reach that limit may still differ on the barrier. Tunnelling, other conformers and a weakly bound molecule's free gliding are left out, so the spread isn't the whole error. These are single steps on an ideal face, and not rates of growth.", "celsius": [250, 400, 550], "pressures_Pa": {"precursor": 10, "inhibitor": 100}}, "surfaces": {"TiN(100)": {"is": "bare TiN(100)", "work_function_eV": {"r²SCAN+rVV10": 2.79}}, "SiO₂": {"is": "amorphous SiO₂ with 4.1 OH per nm²", "note": "This is one patch of 1.5 nm² of one glass, whose sites differ from each other and from other patches'. It has strained small rings, and hollows about 5 Å deep.", "slab's_band_edges_from_the_vacuum_eV": {"r²SCAN+rVV10": {"highest_filled": -8.15, "lowest_empty": -1.93}, "HSE06-D3(BJ)": {"highest_filled": -9.09, "lowest_empty": -1.75}}}}, "precursor_on_the_clean_surfaces": {"TiN(100)": {"cell": "1.16 nm², 104 atoms before the gas, 3×3 k-points and 510 eV", "whole_molecule": {"held_by": "4 bonds between its Cl and the face's Ti and 1 bond between its Mo and the face's N", "shortest_distances_Å": {"its Cl to the face's Ti": 2.42, "its Mo to the face's N": 2.23}, "its_most_stretched_bond": "Mo–Cl, by 10%", "bader_charge_of_the_bound_molecule_e": -1.43, "binding_energy_eV": {"r²SCAN+rVV10": -6.57, "rev-vdW-DF2": -5.69, "optB88-vdW": -5.89, "spread": "0.88 eV (13%)"}, "vibrations": "calculated", "desorption": {"log10_prefactor_per_second_at_400_C": 18.9, "log10_rate_constant_per_second": {"r²SCAN+rVV10": [-43.1, -29.3, -20.5], "rev-vdW-DF2": [-34.6, -22.7, -15.1], "optB88-vdW": [-36.6, -24.2, -16.4], "spread": [8.5, 6.6, 5.4]}}}, "fastest_reaction_by_r²SCAN+rVV10_at_400_C": {"equation": "MoCl₅ → MoCl₄* + Cl*", "doubts": ["Some of these results are doubtful; see the notes after them."], "sort": "scission of its Mo–Cl bond", "lengths_at_its_top_Å": {"Mo–Cl, parting": 3.46}, "bader_charge_of_the_gas's_atoms_at_its_end_e": -1.78, "reaction_energy_eV": {"r²SCAN+rVV10": -6.79, "rev-vdW-DF2": -5.97, "optB88-vdW": -6.19, "spread": "0.82 eV (12%)"}, "vibrations": "calculated", "log10_prefactor_per_second_at_400_C": 12.8, "notes_on_the_results": {"doubts": ["By r²SCAN+rVV10 at 400 °C its product mostly falls back, so its rate rests on the assumed further step, and would be higher if that is quicker."]}}}, "SiO₂": {"cell": "1.45 nm², 101 atoms before the gas, 1×1 k-points and 540 eV", "whole_molecule": {"held_by": "1 bond between its Mo and the face's O and 1 hydrogen bond between its Cl and the face's H", "shortest_distances_Å": {"its Mo to the face's O": 2.28, "its Cl to the face's H": 2.11}, "bader_charge_of_the_bound_molecule_e": -0.04, "binding_energy_eV": {"r²SCAN+rVV10": -1.08, "rev-vdW-DF2": -0.9, "optB88-vdW": -1.18, "HSE06-D3(BJ)": -1.15, "spread": "0.28 eV (26%)"}, "vibrations": "calculated", "desorption": {"log10_prefactor_per_second_at_400_C": 17.6, "log10_rate_constant_per_second": {"r²SCAN+rVV10": [8.3, 10.4, 11.7], "rev-vdW-DF2": [10.0, 11.7, 12.8], "optB88-vdW": [7.4, 9.7, 11.1], "HSE06-D3(BJ)": [7.6, 9.9, 11.3], "spread": [2.6, 2.0, 1.7]}}}, "fastest_reaction_by_r²SCAN+rVV10_at_400_C": {"equation": "O–H* + MoCl₅ → O–MoCl₄* + HCl", "doubts": ["Some of these results are doubtful; see the notes after them."], "sort": "exchange of its Cl with the face's O–H", "lengths_at_its_top_Å": {"O–H, parting": 1.83, "H–Cl, forming": 1.31, "Mo–O, forming": 1.96}, "reaction_energy_with_the_by_product_in_the_gas_eV": {"r²SCAN+rVV10": -0.2, "rev-vdW-DF2": -0.15, "optB88-vdW": -0.4, "HSE06-D3(BJ)": -0.35, "spread": "0.25 eV (125%)"}, "the_same_with_the_product_settled_to_a_lower_form_which_the_rates_do_not_use_eV": {"r²SCAN+rVV10": -0.67, "rev-vdW-DF2": -0.5, "optB88-vdW": -0.65, "HSE06-D3(BJ)": -0.72, "spread": "0.22 eV (33%)"}, "desorption_barrier_of_the_by_product_eV": {"r²SCAN+rVV10": 0.34, "rev-vdW-DF2": 0.31, "optB88-vdW": 0.4, "HSE06-D3(BJ)": 0.37, "spread": "0.09 eV (26%)"}, "vibrations": "calculated", "log10_prefactor_per_second_at_400_C": 13.3, "notes_on_the_results": {"doubts": ["Another proposed path, which might be lower, came to nothing in DFT."]}}, "other_reactions": [{"equation": "MoCl₅ → MoCl₄* + Cl*", "no_result": "DFT followed it, but its top, its product or its rate was unsound, so its values are left out. As calculated it wasn't clearly faster than those that are given, though it might be."}]}}, "inhibitor_on_the_clean_surfaces": {"TiN(100)": {"cell": "1.16 nm², 104 atoms before the gas, 3×3 k-points and 510 eV", "doubts": ["Some of these results are doubtful; see the notes after them."], "whole_molecule": {"held_by": "2 bonds between its S and the face's Ti", "shortest_distances_Å": {"its S to the face's Ti": 2.69}, "bader_charge_of_the_bound_molecule_e": -0.04, "binding_energy_eV": {"r²SCAN+rVV10": -1.22, "rev-vdW-DF2": -1.1, "optB88-vdW": -1.21, "spread": "0.12 eV (10%)"}, "vibrations": "calculated", "desorption": {"log10_prefactor_per_second_at_400_C": 17.0, "log10_rate_constant_per_second": {"r²SCAN+rVV10": [6.5, 8.9, 10.4], "rev-vdW-DF2": [7.7, 9.8, 11.1], "optB88-vdW": [6.7, 9.0, 10.4], "spread": [1.2, 0.9, 0.7]}}}, "fastest_reaction_by_r²SCAN+rVV10_at_400_C": {"equation": "ethanedithiol → C₂H₅S₂* + H*, by S–H scission, with the H going to the face's N", "doubts": ["Some of these results are doubtful; see the notes after them."], "sort": "scission of its S–H bond at the face's N", "lengths_at_its_top_Å": {"S–H, parting": 1.53, "H–N, forming": 1.51}, "bader_charge_of_the_gas's_atoms_at_its_end_e": -0.27, "vibrations": "calculated", "log10_prefactor_per_second_at_400_C": 12.5, "notes_on_the_results": {"doubts": ["By r²SCAN+rVV10 at 400 °C its H could return within a second, so its rate holds only if that H is carried off."]}}, "other_reactions": [{"equation": "ethanedithiol → C₂H₅S₂* + H*, by S–H scission, on the face's metal atoms"}], "notes_on_the_results": {"doubts": ["The program warned of the electronic state or energy of the bound molecule (density in vacuum)."]}}, "SiO₂": {"cell": "1.45 nm², 101 atoms before the gas, 1×1 k-points and 540 eV", "whole_molecule": {"held_by": "2 hydrogen bonds between its S and the face's H", "shortest_distances_Å": {"its S to the face's H": 2.38}, "bader_charge_of_the_bound_molecule_e": 0.07, "binding_energy_eV": {"r²SCAN+rVV10": -0.89, "rev-vdW-DF2": -0.89, "optB88-vdW": -1.08, "HSE06-D3(BJ)": -1.02, "ωB97M-V": -0.88, "spread": "0.20 eV (22%)"}, "vibrations": "calculated", "desorption": {"log10_prefactor_per_second_at_400_C": 16.3, "log10_rate_constant_per_second": {"r²SCAN+rVV10": [9.0, 10.7, 11.7], "rev-vdW-DF2": [9.1, 10.7, 11.7], "optB88-vdW": [7.2, 9.2, 10.5], "HSE06-D3(BJ)": [7.8, 9.7, 10.9], "ωB97M-V": [9.1, 10.8, 11.7], "spread": [1.9, 1.6, 1.2]}}}, "fastest_reaction_by_r²SCAN+rVV10_at_400_C": {"equation": "OH* + ethanedithiol → C₂H₅S₂* + H₂O", "sort": "condensation of its S–H with the face's O–H group", "lengths_at_its_top_Å": {"S–H, parting": 1.97, "Si–O, parting": 1.79, "H–O, forming": 1.03, "Si–S, forming": 2.62}, "reaction_energy_with_the_by_product_in_the_gas_eV": {"r²SCAN+rVV10": 0.45, "rev-vdW-DF2": 0.38, "optB88-vdW": 0.34, "HSE06-D3(BJ)": 0.29, "ωB97M-V": 0.44, "spread": "0.16 eV (36%)"}, "the_same_with_the_product_settled_to_a_lower_form_which_the_rates_do_not_use_eV": {"r²SCAN+rVV10": 0.28, "rev-vdW-DF2": 0.23, "optB88-vdW": 0.15, "HSE06-D3(BJ)": 0.09, "ωB97M-V": 0.27, "spread": "0.19 eV (68%)"}, "desorption_barrier_of_the_by_product_eV": {"r²SCAN+rVV10": 0.68, "rev-vdW-DF2": 0.64, "optB88-vdW": 0.68, "HSE06-D3(BJ)": 0.65, "ωB97M-V": 0.61, "spread": "0.07 eV (10%)"}, "vibrations": "calculated", "log10_prefactor_per_second_at_400_C": 10.3}, "other_reactions": [{"equation": "ethanedithiol → C₂H₅S₂* + H*, by S–H scission, opening one of the face's Si–O bonds", "notes_on_the_results": {"doubts": ["At 400 °C its product mostly falls back."]}}]}}, "inhibitor_layers": {"TiN(100)": {"form": "a layer of C₂H₅S₂ from ethanedithiol, held by S–Ti bonds (ethanedithiol → C₂H₅S₂* + ½ H₂)", "doubts": ["Some of these results are doubtful; see the notes after them."], "molecules_in_the_cell": 6, "molecules_per_nm2": 3.4, "height_Å": 4.5, "bonds_to_the_face": {"S–Ti": {"for_each_molecule": 2.0, "mean_Å": 2.58}}, "share_of_the_face_hidden_from_above": 0.92, "widest_opening_from_above_Å": 1.5, "widest_opening_with_one_missing_Å": 4.2, "energy_of_adding_the_first_eV": {"r²SCAN+rVV10": -2.02, "rev-vdW-DF2": -1.77, "optB88-vdW": -1.9, "spread": "0.25 eV (12%)"}, "loss_by_heat": {"equation": "C₂H₅S₂* → C₂H₄ + HS* + S*", "doubts": ["Some of these results are doubtful; see the notes after them."], "reaction_energy_eV": {"r²SCAN+rVV10": 0.33, "rev-vdW-DF2": 0.44, "optB88-vdW": 0.28, "spread": "0.16 eV (48%)"}, "vibrations": "calculated and estimated", "log10_rate_of_crossing_its_top_per_molecule_per_second": {"r²SCAN+rVV10": [-0.4, 2.9, 5.1], "rev-vdW-DF2": [0.3, 3.5, 5.5], "optB88-vdW": [1.2, 4.2, 6.1], "spread": [1.6, 1.3, 1.0]}, "notes_on_the_results": {"doubts": ["By r²SCAN+rVV10 at 400 °C its product mostly falls back, so its rate of crossing is an upper limit on its decomposing by this path.", "Bonds other than its own changed too, and the energies include that.", "In C₂H₅S₂* → C₂H₄ + HS* + S* nothing was followed to the gas. Its products lie where the path ended, which may be far above their lowest places. So the molecule may decompose nearly as fast as it crosses that top.", "Its molecules also rest on the face by a fully bonded N, O or S. Scissions at that atom weren't searched, so the layer may go far sooner than this."]}}, "notes_on_the_results": {"doubts": ["The program warned of the cell with 7 molecules (density in vacuum)."]}}, "SiO₂": {"form": "a layer of C₂H₅S₂ and H from ethanedithiol, held by S–Si bonds, in which each molecule has opened one of the face's own bonds (ethanedithiol → C₂H₅S₂* + H*)", "doubts": ["Some of these results are doubtful; see the notes after them."], "molecules_in_the_cell": 5, "molecules_per_nm2": 3.4, "height_Å": 3.5, "bonds_to_the_face": {"S–Si": {"for_each_molecule": 1.0, "mean_Å": 2.12}}, "share_of_the_face_hidden_from_above": 0.87, "widest_opening_from_above_Å": 2.1, "widest_opening_with_one_missing_Å": 3.6, "face's_protons_left_in_the_cell": {"O–H": 10}, "energy_of_adding_the_first_eV": {"r²SCAN+rVV10": -1.3, "rev-vdW-DF2": -1.18, "optB88-vdW": -1.34, "HSE06-D3(BJ)": -1.42, "ωB97M-V": -1.28, "spread": "0.24 eV (18%)"}, "notes_on_the_results": {"doubts": ["By r²SCAN+rVV10 this form wouldn't be taken up in 100 s at 100 Pa and then stay for a second, between 100 and 300 °C, so the layer may not form.", "Its first molecule's energy is -1.30 eV in r²SCAN+rVV10, where the separate calculation of its reactions on the clean face gave -0.52, at another site or in another pose or cell."]}}}, "precursor_on_a_full_layer": {"TiN(100)": {"note": "These take the layer as given, though r²SCAN+rVV10 doesn't show it to stay at 400 or 550 °C.", "cell": "1.78 nm², with 214 atoms in the slab and its layer, 2×2 k-points and a cutoff of 510 eV", "doubts": ["Some of these results are doubtful; see the notes after them."], "whole_molecule": {"held_by": "the charge that it has traded with the surface, with no bond or hydrogen bond, going by distances", "shortest_distances_Å": {"its Cl to an inhibitor's H": 2.65}, "height_of_its_Mo_above_the_undisturbed_layer's_highest_heavy_atom_Å": 2.7, "bader_charge_of_the_bound_molecule_e": -0.87, "binding_energy_eV": {"r²SCAN+rVV10": -1.98, "rev-vdW-DF2": -1.49, "optB88-vdW": -1.74, "spread": "0.49 eV (25%)"}, "vibrations": "estimated", "desorption": {"log10_prefactor_per_second_at_400_C": 16.8, "log10_rate_constant_per_second": {"r²SCAN+rVV10": [-0.8, 3.1, 5.6], "rev-vdW-DF2": [3.9, 6.8, 8.6], "optB88-vdW": [1.4, 4.9, 7.1], "spread": [4.7, 3.7, 3.0]}}}, "other_reactions": [{"equation": "[C₂H₅S₂]* + MoCl₅ → Cl* + [C₂H₅S₂]MoCl₄*, where the inhibitor's group is in square brackets", "notes_on_the_results": {"doubts": ["At 400 °C its product mostly falls back.", "The search met a form of the layer that lies 0.44 eV below the one that it was given, and its energies count from that."]}}], "notes_on_the_results": {"doubts": ["The whole precursor binds more strongly once it has entered between the inhibitors, which is listed as a reaction.", "The bound precursor is partly or wholly an ion, with no bond to the face or the layer. Such ions repel, so this binding holds only for about one to a cell, and doesn't show that they would fill the sites. No hybrid checked that transfer of charge, which semilocal functionals tend to overstate.", "The search met a form of the layer that lies 0.44 eV below the one that it was given, and its energies count from that."]}}, "SiO₂": "It wasn't calculated, since this layer isn't shown to stay at any of these temperatures, by any of the methods."}, "precursor_on_a_layer_with_one_molecule_missing": {"TiN(100)": {"note": "These take the layer as given, though r²SCAN+rVV10 doesn't show it to stay at 400 or 550 °C.", "cell": "1.78 nm², with 205 atoms in the slab and its layer, 2×2 k-points and a cutoff of 510 eV", "not_searched": ["The products of scission of its Mo–Cl bond didn't keep their bonds as DFT relaxed them."], "whole_molecule": {"held_by": "bonding of its Mo to an inhibitor's S and bonding of its Cl to the face's Ti", "shortest_distances_Å": {"its Cl to the face's Ti": 2.47, "its Mo to an inhibitor's S": 2.51}, "height_of_its_Mo_above_the_undisturbed_layer's_highest_heavy_atom_Å": 0.3, "bader_charge_of_the_bound_molecule_e": -1.38, "binding_energy_eV": {"r²SCAN+rVV10": -4.04, "rev-vdW-DF2": -3.18, "optB88-vdW": -3.51, "spread": "0.86 eV (21%)"}, "vibrations": "estimated", "desorption": {"log10_prefactor_per_second_at_400_C": 19.3, "log10_rate_constant_per_second": {"r²SCAN+rVV10": [-18.9, -10.4, -5.0], "rev-vdW-DF2": [-10.6, -3.9, 0.3], "optB88-vdW": [-13.7, -6.3, -1.7], "spread": [8.3, 6.5, 5.3]}}}, "fastest_reaction_by_r²SCAN+rVV10_at_400_C": {"equation": "[C₂H₅S₂]* + MoCl₅ → Cl* + [C₂H₅S₂]MoCl₄*, where the inhibitor's group is in square brackets", "doubts": ["Some of these results are doubtful; see the notes after them."], "sort": "an attack at the S that anchors the inhibitor, with a ligand going to the face's Ti", "vibrations": "estimated", "notes_on_the_results": {"doubts": ["A constrained structure stands in for its transition state, so its rate is rough. By r²SCAN+rVV10 at 400 °C its product mostly falls back, so its rate rests on the assumed further step, and would be higher if that is quicker.", "No top was located before its product, and none is given. A constrained structure beyond that product stands in for one in its rates, which would be about the same without it.", "The search met a form of the layer that lies 0.24 eV below the one that it was given, and its energies count from that.", "Other bonds changed too, or an inhibitor was pushed up, and the energies include that."]}}, "notes_on_the_results": {"doubts": ["The search met a form of the layer that lies 0.24 eV below the one that it was given, and its energies count from that."]}}, "SiO₂": "It wasn't calculated, since this layer isn't shown to stay at any of these temperatures, by any of the methods."}, "comparison": {"about": "These are calculated steps on ideal slabs, and no forecast of whether or where a film grows, even where the methods agree. A rule that we built on such steps called 22 of 50 published cases of selective deposition rightly (44%), where always saying “no selectivity” gets 25. What follows comes from the same states as the rates above. The precursor's uptake is how often an empty site gains it for at least a second. Where the bound molecule stays that long, every collision is assumed to count, less any that a calculated saddle before that state turns back. Otherwise it's the collisions times the chance of its likeliest reaction that leaves its central atom there. It has a range where a product can fall back or carry that atom off, or where the whole molecule, if it ignored its neighbours, would fill most sites but leaves within a second, as the further step that uses that state up takes a second or no time. Where r²SCAN+rVV10 has a by-product leave within that second, its calculated exit is the further step, and gives no range. By our own criterion the inhibitor stays where a lone molecule takes the layer's form within 100 s at 100 Pa, and then can't return to the gas within a second. A form that loses an H to a metal, or an acidic one to a bare metallic nitride's N or a metal's adsorbed O (whose hop to the metal is assumed), stays instead unless it's over 0.2 eV uphill in free energy, with that H adsorbed or gone as H₂ at 0.1 Pa, and always where we lack the H's energy. The layer is then taken to be complete, unless heat removes one of its molecules, or takes one over the top of a scission on a metal (other than a β hydrogen's), within a second, which may only thin it, and the precursor then has no rate. Nor has it where a form that wouldn't last crosses such a top, or loses one of two fragments other than H, sooner than it returns to the gas. Otherwise, where no form stays the surface is taken to be clean, though a few molecules may still break there, and where only another form does, whose layer wasn't calculated, the precursor has no rate. A layer is full by our own cut-off on what a further molecule gains, and a missing molecule's site is as it was before the inhibitor came. Further bonds, cross-links and reactions of a molecule's leftover ligands are left out, and only a few sorts of loss were searched. A form that has given off a by-product is assumed not to return, though on a hydroxylated oxide it might, by taking a neighbouring OH's proton.", "the_inhibitor's_fate": {"TiN(100)": {"note": "These leave out a possible way of decomposing, which wasn't searched.", "r²SCAN+rVV10": ["stays", "thins or decomposes", "thins or decomposes"], "rev-vdW-DF2": ["thins or decomposes", "thins or decomposes", "thins or decomposes"], "optB88-vdW": ["thins or decomposes", "thins or decomposes", "thins or decomposes"]}, "SiO₂": {"r²SCAN+rVV10": ["doesn't stay by the paths that were found", "doesn't stay by the paths that were found", "doesn't stay"], "rev-vdW-DF2": ["doesn't stay by the paths that were found", "doesn't stay by the paths that were found", "doesn't stay"], "optB88-vdW": ["doesn't stay by the paths that were found", "doesn't stay by the paths that were found", "doesn't stay"], "HSE06-D3(BJ)": ["doesn't stay by the paths that were found", "doesn't stay by the paths that were found", "doesn't stay"], "ωB97M-V": ["doesn't stay by the paths that were found", "doesn't stay by the paths that were found", "doesn't stay"]}}, "log10_of_the_precursor's_uptake_on_TiN(100)_over_that_on_SiO₂": {"without the inhibitor": {"r²SCAN+rVV10": [1.0, 1.8, 2.2], "rev-vdW-DF2": [2.0, 2.5, 2.8], "optB88-vdW": [0.0, 0.4, 1.0], "spread": [2.0, 2.1, 1.8]}}, "at_400_C": {"the inhibitor": "By r²SCAN+rVV10, on TiN(100) the inhibitor thins or decomposes, and on SiO₂ it doesn't stay by the paths that were found. On TiN(100) the layer's form lasts only if the H that it loses is carried off. On TiN(100) heat breaks up a better-held molecule of the layer in very roughly 10^-3 s (C₂H₅S₂* → C₂H₄ + HS* + S*, +0.3 eV), though its fragments may rejoin. What that leaves can differ from the calculated gap. ", "without the inhibitor": "By r²SCAN+rVV10, on TiN(100) the precursor binds by 6.6 eV and stays, and is assumed to be taken up at every collision, which is an upper limit, as any barrier on its way in is left out. On SiO₂ the precursor is taken up by reacting (O–H* + MoCl₅ → O–MoCl₄* + HCl), at about 10^2 s⁻¹. On SiO₂ that reaction may have an easier way than the one that is given, so the rate may be too low. Its calculated uptake is at least tenfold faster on TiN(100) by r²SCAN+rVV10 and rev-vdW-DF2, but within tenfold on the two by optB88-vdW. It's over 1 s⁻¹ on both by all 3 methods."}}, "run_times": {"about": "Measured hours of all the calculations that this pair draws on, most of which other records share. A card is a GPU.", "programs": ["dft", "dft", "PET-MAD-S 1.6.0", "simple-dftd3 1.7"], "r²SCAN+rVV10": {"core_hours": 1023.77}, "rev-vdW-DF2": {"core_hours": 140.48}, "optB88-vdW": {"core_hours": 134.18}, "HSE06-D3(BJ)": {"core_hours": 1.5, "card_hours": 0.13}, "ωB97M-V": {"core_hours": 0.32, "card_hours": 0.16}, "searches, and other runs": {"core_hours": 395.51, "card_hours": 0.19}}}